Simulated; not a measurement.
{"formula": "Fr3Na2F5", "space_group": "I4/mmm", "property": "refractive index and optical absorption", "method": {"name": "r²SCAN by independent particles, moved to HSE06's gap, without excitons, local fields, phonons or spin–orbit coupling", "program": "dft", "known_error": "In our tests on 54 crystals with direct gaps over 1.2 eV, it missed the refractive index measured below the gap by 3% on average, while Abbe numbers were about a quarter too high, and absorption near the edge was often only half the measured."}, "notes": ["The onsets rest on HSE06's gap, which is too narrow in such halides, and leave out excitons, which lower a real edge and so take back part of that error. In our tests on five, that gap lay from 1.5 eV under the measured edge of absorption to 0.3 above it.", "The remaining notes are on the crystal's structure and ground state.", "Nearly all the compounds of Fr from which the hull is built are copies of like elements' compounds, so a missing competing phase is likelier than usual.", "The gap of a halide in r²SCAN is typically 25 to 35% too narrow, by our tests.", "With spin–orbit coupling a gap in r²SCAN is usually too narrow, so it needn't be nearer the real one than the gap without."], "caution": "Some of these results are doubtful; see the notes after them.", "values": {"refractive_index_at_long_wavelengths": 1.54, "electronic_permittivity": 2.36, "refractive_index_at_589_nm": 1.55, "birefringence_at_long_wavelengths": 0.005, "birefringence_at_589_nm": 0.006, "abbe_number": 73, "onset_of_direct_absorption_at_1_per_μm_eV": 7.07, "onset_above_band_gap_eV": 0.53, "onset_of_direct_absorption_at_10_per_μm_eV": 8.22, "direct_absorption_at_589_nm_per_μm": 0, "efficiency_of_an_ideal_solar_cell_0.5_μm_thick_by_direct_absorption_percent": 0.0}, "structure": {"cell": {"a": 4.346, "c": 23.596}, "sites": [["Fr", "2a", 0, 0, 0], ["Fr", "4e", 0, 0, 0.3682], ["Na", "4e", 0, 0, 0.2226], ["F", "2b", 0, 0, 0.5], ["F", "4d", 0, 0.5, 0.25], ["F", "4e", 0, 0, 0.1288]], "relaxed_in": "r²SCAN", "starting_structure": "a guess, made by putting other elements into another crystal's structure, with its cell estimated from like compounds, by learned potentials and a fit to DFT's volumes"}, "ground_state": {"method": "r²SCAN", "program": "dft", "energy_above_hull_meV_per_atom": 17, "magnetic_order": "none"}, "notes_on_the_results": {"notes": ["Every transition is moved up by 1.09 eV, which makes the least direct gap 6.80 eV, as in HSE06. The band gap in HSE06 is 6.54 eV, and without phonons nothing is absorbed between the two.", "The transition across r²SCAN's least direct gap, at Γ, is weak: its Kane energy 2|p|²/m is 0.38 eV, as a mean over polarisations (0.57 across c and 0.00 along c). That is summed over the 2 transitions within about 0.03 eV of the lowest. The first transition at that point whose mean Kane energy is 1 eV or more lies 0.26 eV higher.", "Some polarisation reaches 1 per μm at 7.05 eV, and at 7.23 eV all of them do, a spread of 0.18 eV. By axis, it is first reached at 7.05 eV across c and 7.23 eV along c.", "Up to 14 eV, the mean ε₂, smoothed by 0.1 eV, has peaks of 1.9 at 11.3 eV and 4.4 at 12.7 eV.", "Spin–orbit coupling, which is left out, narrows the least direct gap by 0.33 eV, and may move the onsets by as much."]}, "run_times": {"this_property": ["HSE06 single point with band energies (10 atoms, 25 k-points, bands at 4 k-points): 18 s on 16 vCPUs (Intel Xeon).", "r²SCAN single point with independent-particle optics, 2 runs (10 atoms, 100 k-points): 24 s (1 k-point for the optics, 28 empty bands) and 4.0 min (46 empty bands, k·p interpolation between the k-points) on 4 vCPUs (Intel Xeon).", "Together these used 22 vCPU-minutes."]}}